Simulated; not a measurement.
{"material": "amorphous SiO₂/largely crystalline HfO₂ with an oxide layer of 50% Ce and 50% Nb", "family": "dipole layers between amorphous silica and largely crystalline hafnia", "design": {"dopant": "Nb", "codopant": "Ce", "share": 50}, "added_cations_1e14_per_cm2": {"Ce": 3.63, "Nb": 3.63}, "method": "Learned potentials made this structure. NEP89 quenched the two films, and PET-MAD relaxed them, and then, with every mass set to 25 u, melted the middle of the stack at 5000 K, held it at 3200 K for 4.5 ps, cooled it to 1400 K in 9 ps and then to 100 K, and relaxed it. r²SCAN at 500 eV (PAW, Γ point, dipole correction) then relaxed it for up to 12 steps, towards 0.12 eV/Å. Atoms tagged 0 stayed where the potentials put them, and those tagged 2 moved as one body. The undoped stacks' and crystalline oxides' values were calculated beforehand in the DFT code, with the same PAW files. A threshold shift is the vacuum step of a blank, which is the same stack with a layer of HfO₂, less this stack's.", "check_against_measurements": "This method missed its check: for six elements, differences between mean shifts were 0.32 V off, where 0.25 was allowed and predicting no change gives 0.44. That supports a large change's direction, and not its size. The other quantities are unchecked. No measured shift was compared for Ce. No measured shift was compared for Nb.", "limits": "There is no silicon channel, gate metal or fixed charge, and the layer was put at the interface by hand. The potentials have no explicit long-range electrostatics. PET-MAD's energies favour large dipoles more than r²SCAN's do, so it probably exaggerates differences between layers. The slab's free faces can set its gap. The melt's height is fixed by an assumed volume for each oxide, which the added thickness mostly repeats.", "note": "This is one small glass. Its step scatters from glass to glass by 0.6 to 1.2 V, depending on the layer, so only the mean of many is a prediction. A state's shares are as the DFT code divides it among the atoms, and another division would give other shares.", "zero_of_the_shifts": "The blank only adds HfO₂ to HfO₂, which should shift nothing, yet its vacuum step lies 0.26 ± 0.05 V from that of the stack with no layer, for an unknown cause. So the zero of these shifts is unsure by about that much, and those from the blank were mostly more negative than the measured ones.", "threshold_shift_of_all_cells_V": {"mean": -0.477, "standard_error": 0.052, "cells": 123, "mean_from_the_stack_with_no_layer": -0.204}, "r2SCAN": {"vacuum_step_hafnia_less_silica_eV": -1.142, "slab_gap_eV": 1.111, "highest_filled_state_shares": {"O": 0.95, "Si": 0.0, "Hf": 0.05, "Nb": 0.0, "Ce": 0.0}, "lowest_empty_state_shares": {"O": 0.04, "Si": 0.0, "Hf": 0.0, "Nb": 0.0, "Ce": 0.96}, "threshold_shift_V": -0.548, "largest_force_left_eV_per_angstrom": 0.098, "dopants": {"Ce": {"effective_coordination_number": 4.68, "oxygen_bond_angstrom": 2.256, "share_of_its_oxygens_on_Si": 0.28, "share_of_its_oxygens_on_Hf": 0.44}, "Nb": {"effective_coordination_number": 4.79, "oxygen_bond_angstrom": 1.931, "share_of_its_oxygens_on_Si": 0.21, "share_of_its_oxygens_on_Hf": 0.47}}, "Si_O_Si_bridges": 44, "oxygens_on_one_Si": 9, "O_O_bonds": 0}, "structure_from_the_learned_potentials": {"cell_angstrom": [10.5, 10.5, 30.0], "elements": "O O O O O O O O O Si O O Si Si O Si Si Si O O O O O O O Si O O O O O Si O O O O O O O O O O Si Si Si O Si O O O Si O O O Si Si O O Si Si Si O Si O Si Si O O Si O Si Si O Hf O O O O O O O Hf Hf O O O Hf Hf O Hf O O O Hf Hf O Hf O O O Hf O O O O O O Hf O O O O Hf O O Hf O Hf Hf O O O O Hf O Hf O O O O O Hf O Hf Hf O Hf Hf O Hf O Hf O O Nb O Ce O O O O Ce O O O O O Ce Ce Nb O O O O O O O Nb Nb O", "tags": "10010001001010111010110111011000110111100011001000000010111011111011000022212112122111212112221111111212121121222111112212211211122222122122212211111111111111111111111111", "positions_angstrom": [[2.098, 2.502, 10.397], [7.977, 2.748, 7.084], [0.426, 9.484, 7.666], [2.547, 9.261, 13.066], [2.584, 2.646, 5.956], [4.185, 0.449, 6.417], [9.515, 9.741, 5.479], [1.49, 5.458, 10.024], [2.039, 4.202, 7.982], [7.746, 1.691, 8.279], [10.292, 9.153, 12.573], [6.371, 1.012, 7.822], [3.19, 1.929, 9.358], [0.568, 9.525, 6.039], [8.391, 8.613, 14.851], [5.154, 4.575, 9.662], [1.801, 5.83, 11.565], [9.56, 9.828, 8.454], [6.418, 10.221, 10.469], [1.297, 8.131, 5.542], [8.23, 6.021, 10.472], [3.994, 0.612, 9.848], [8.597, 4.931, 5.842], [7.066, 7.254, 12.399], [7.505, 2.074, 9.847], [1.823, 1.938, 11.904], [0.085, 3.268, 6.454], [5.627, 5.259, 11.145], [4.772, 3.653, 13.395], [8.351, 9.051, 7.698], [9.152, 0.88, 8.284], [5.559, 10.349, 7.075], [6.064, 1.794, 12.046], [1.178, 2.895, 13.032], [2.138, 6.81, 7.718], [0.735, 0.762, 11.587], [9.771, 9.557, 10.03], [7.648, 4.647, 12.692], [3.333, 1.566, 12.41], [9.245, 4.48, 8.426], [2.243, 1.184, 8.108], [7.773, 6.522, 7.793], [7.128, 5.776, 11.658], [3.29, 8.191, 12.066], [9.147, 3.828, 6.918], [1.614, 5.299, 5.659], [4.76, 2.067, 13.013], [8.038, 7.598, 5.456], [1.598, 0.23, 5.706], [6.657, 4.666, 9.053], [1.607, 3.85, 6.464], [4.051, 5.562, 8.976], [10.165, 6.702, 6.822], [6.602, 9.758, 5.935], [7.125, 1.057, 11.076], [1.216, 6.734, 6.383], [0.834, 0.025, 14.591], [3.984, 7.134, 13.094], [4.961, 9.825, 9.868], [2.69, 1.112, 6.539], [4.201, 5.295, 13.274], [2.067, 7.428, 11.367], [9.935, 10.298, 11.477], [4.286, 8.777, 10.924], [1.001, 9.203, 13.665], [8.066, 5.465, 8.974], [4.431, 3.095, 9.409], [8.526, 0.58, 11.781], [8.619, 6.443, 6.42], [5.19, 9.317, 8.307], [2.451, 5.576, 8.73], [8.099, 9.102, 6.086], [5.529, 3.902, 22.726], [4.06, 7.403, 24.114], [2.764, 2.156, 24.489], [5.911, 9.527, 17.246], [5.206, 9.152, 24.539], [4.036, 5.704, 20.328], [1.619, 5.509, 20.982], [8.059, 3.904, 22.536], [1.59, 4.885, 16.565], [6.646, 5.652, 23.017], [1.395, 2.155, 23.014], [1.623, 2.039, 20.82], [4.927, 1.711, 17.184], [7.729, 6.239, 15.352], [1.396, 9.154, 23.011], [9.861, 8.058, 16.163], [10.457, 2.152, 24.54], [3.031, 0.46, 20.399], [9.395, 2.418, 20.397], [2.765, 9.157, 24.486], [2.763, 5.658, 24.488], [4.059, 0.402, 24.116], [8.248, 4.081, 20.409], [4.087, 2.29, 20.604], [2.916, 3.956, 20.403], [9.767, 3.562, 17.951], [1.209, 7.111, 18.925], [8.988, 3.703, 15.021], [1.667, 0.538, 16.3], [2.809, 7.404, 22.529], [1.719, 9.165, 20.76], [5.204, 5.652, 24.539], [10.004, 0.104, 19.761], [8.014, 5.655, 24.493], [6.847, 2.19, 20.904], [5.574, 2.147, 19.174], [0.279, 3.905, 22.727], [7.02, 9.434, 20.7], [0.28, 7.405, 22.726], [10.458, 9.154, 24.539], [9.31, 7.404, 24.119], [7.365, 1.091, 18.63], [9.559, 5.418, 19.689], [5.707, 5.5, 19.199], [7.256, 0.799, 15.737], [2.617, 7.23, 20.427], [4.058, 3.902, 24.117], [8.06, 0.404, 22.534], [1.09, 9.045, 16.904], [8.016, 2.156, 24.494], [8.061, 7.403, 22.535], [0.373, 2.015, 19.077], [4.065, 8.323, 19.658], [6.647, 2.154, 23.019], [6.411, 3.611, 15.895], [3.457, 9.993, 16.027], [6.442, 7.123, 18.555], [2.809, 0.404, 22.53], [5.531, 0.404, 22.727], [9.312, 0.403, 24.118], [0.281, 0.404, 22.723], [1.395, 5.656, 23.013], [5.855, 8.932, 19.117], [5.206, 2.153, 24.544], [6.647, 9.154, 23.016], [8.184, 0.595, 20.423], [5.533, 7.403, 22.726], [9.309, 3.903, 24.12], [8.015, 9.156, 24.492], [0.526, 9.116, 18.835], [2.807, 3.904, 22.532], [10.457, 5.654, 24.541], [5.302, 0.29, 16.017], [4.086, 6.338, 16.868], [0.778, 4.358, 14.473], [5.646, 5.804, 14.11], [1.579, 3.78, 18.889], [5.505, 8.698, 14.778], [2.328, 2.412, 15.853], [3.612, 3.971, 16.477], [4.809, 0.265, 19.506], [10.39, 1.2, 17.189], [4.368, 3.878, 18.637], [0.687, 5.555, 12.706], [3.104, 5.251, 14.557], [8.261, 2.166, 16.758], [3.402, 7.617, 15.531], [6.905, 7.652, 14.257], [9.984, 6.175, 16.763], [6.762, 5.434, 20.886], [9.328, 8.603, 17.973], [0.91, 7.882, 14.638], [6.97, 3.856, 18.819], [1.921, 0.483, 18.65], [4.993, 1.188, 14.337], [0.226, 5.236, 18.212], [7.309, 4.559, 14.622], [3.178, 5.039, 11.969]]}, "structure_after_r2SCAN": {"cell_angstrom": [10.5, 10.5, 30.0], "elements": "O O O O O O O O O Si O O Si Si O Si Si Si O O O O O O O Si O O O O O Si O O O O O O O O O O Si Si Si O Si O O O Si O O O Si Si O O Si Si Si O Si O Si Si O O Si O Si Si O Hf O O O O O O O Hf Hf O O O Hf Hf O Hf O O O Hf Hf O Hf O O O Hf O O O O O O Hf O O O O Hf O O Hf O Hf Hf O O O O Hf O Hf O O O O O Hf O Hf Hf O Hf Hf O Hf O Hf O O Nb O Ce O O O O Ce O O O O O Ce Ce Nb O O O O O O O Nb Nb O", "tags": "10010001001010111010110111011000110111100011001000000010111011111011000022212112122111212112221111111212121121222111112212211211122222122122212211111111111111111111111111", "positions_angstrom": [[2.081, 2.494, 10.39], [7.977, 2.748, 7.084], [0.426, 9.484, 7.666], [2.575, 9.212, 12.99], [2.584, 2.646, 5.956], [4.185, 0.449, 6.417], [9.515, 9.741, 5.479], [1.454, 5.43, 9.991], [2.039, 4.202, 7.982], [7.746, 1.691, 8.279], [10.31, 9.102, 12.528], [6.371, 1.012, 7.822], [3.183, 1.921, 9.359], [0.568, 9.525, 6.039], [8.453, 8.49, 14.78], [5.148, 4.562, 9.65], [1.792, 5.803, 11.518], [9.56, 9.828, 8.454], [6.428, 10.222, 10.464], [1.297, 8.131, 5.542], [8.244, 6.001, 10.473], [4.0, 0.612, 9.847], [8.597, 4.931, 5.842], [7.069, 7.209, 12.364], [7.509, 2.081, 9.846], [1.802, 1.939, 11.899], [0.085, 3.268, 6.454], [5.615, 5.228, 11.155], [4.726, 3.605, 13.397], [8.351, 9.051, 7.698], [9.152, 0.88, 8.284], [5.559, 10.349, 7.075], [6.063, 1.8, 12.026], [1.196, 2.902, 13.045], [2.138, 6.81, 7.718], [0.717, 0.761, 11.599], [9.765, 9.552, 10.027], [7.654, 4.591, 12.655], [3.317, 1.536, 12.375], [9.245, 4.48, 8.426], [2.243, 1.184, 8.108], [7.773, 6.522, 7.793], [7.133, 5.731, 11.635], [3.319, 8.151, 11.997], [9.147, 3.828, 6.918], [1.614, 5.299, 5.659], [4.742, 2.02, 12.97], [8.038, 7.598, 5.456], [1.598, 0.23, 5.706], [6.657, 4.666, 9.053], [1.607, 3.85, 6.464], [4.051, 5.562, 8.976], [10.165, 6.702, 6.822], [6.602, 9.758, 5.935], [7.136, 1.056, 11.066], [1.216, 6.734, 6.383], [0.894, -0.089, 14.548], [4.0, 7.079, 13.024], [4.972, 9.832, 9.856], [2.69, 1.112, 6.539], [4.201, 5.272, 13.196], [2.104, 7.388, 11.288], [9.93, 10.284, 11.475], [4.325, 8.752, 10.89], [1.037, 9.116, 13.593], [8.066, 5.465, 8.974], [4.423, 3.089, 9.405], [8.524, 0.57, 11.789], [8.619, 6.443, 6.42], [5.19, 9.317, 8.307], [2.451, 5.576, 8.73], [8.099, 9.102, 6.086], [5.661, 3.723, 22.568], [4.191, 7.224, 23.956], [2.895, 1.977, 24.331], [6.049, 9.352, 17.099], [5.338, 8.973, 24.381], [4.16, 5.526, 20.167], [1.746, 5.335, 20.817], [8.19, 3.725, 22.378], [1.683, 4.634, 16.441], [6.777, 5.473, 22.859], [1.526, 1.976, 22.856], [1.749, 1.865, 20.657], [5.094, 1.525, 17.061], [7.764, 6.128, 15.309], [1.528, 8.975, 22.854], [9.932, 7.886, 16.069], [10.589, 1.973, 24.382], [3.14, 0.291, 20.253], [9.51, 2.243, 20.27], [2.896, 8.978, 24.328], [2.894, 5.479, 24.33], [4.191, 0.223, 23.958], [8.356, 3.898, 20.254], [4.203, 2.12, 20.449], [3.032, 3.789, 20.248], [9.834, 3.414, 17.833], [1.333, 6.903, 18.755], [8.946, 3.589, 14.97], [1.781, 0.381, 16.24], [2.941, 7.225, 22.371], [1.829, 8.98, 20.598], [5.336, 5.473, 24.381], [10.111, -0.061, 19.6], [8.145, 5.476, 24.335], [6.968, 2.017, 20.74], [5.678, 1.976, 19.039], [0.411, 3.726, 22.569], [7.141, 9.256, 20.545], [0.412, 7.226, 22.568], [10.589, 8.975, 24.381], [9.442, 7.225, 23.961], [7.502, 0.905, 18.481], [9.669, 5.265, 19.558], [5.824, 5.317, 19.038], [7.323, 0.704, 15.557], [2.753, 7.051, 20.284], [4.19, 3.722, 23.959], [8.191, 0.225, 22.377], [1.17, 8.876, 16.798], [8.147, 1.977, 24.336], [8.192, 7.224, 22.377], [0.47, 1.862, 18.95], [4.174, 8.149, 19.487], [6.778, 1.975, 22.861], [6.33, 3.547, 15.819], [3.549, 9.796, 15.952], [6.535, 6.948, 18.397], [2.94, 0.225, 22.372], [5.663, 0.225, 22.569], [9.443, 0.224, 23.96], [0.412, 0.225, 22.565], [1.526, 5.476, 22.855], [5.972, 8.76, 18.973], [5.337, 1.974, 24.386], [6.779, 8.974, 22.858], [8.304, 0.418, 20.288], [5.665, 7.224, 22.568], [9.441, 3.724, 23.963], [8.146, 8.977, 24.334], [0.628, 8.93, 18.724], [2.938, 3.725, 22.374], [10.588, 5.475, 24.384], [5.452, 0.124, 15.878], [4.162, 6.201, 16.74], [0.775, 4.429, 14.468], [5.64, 5.752, 14.079], [1.635, 3.637, 18.776], [5.537, 8.631, 14.67], [2.56, 2.202, 15.832], [3.863, 3.769, 16.22], [4.92, 0.089, 19.362], [10.483, 1.09, 17.048], [4.464, 3.702, 18.447], [0.674, 5.564, 12.655], [3.097, 5.224, 14.477], [8.357, 2.04, 16.686], [3.467, 7.533, 15.452], [6.95, 7.559, 14.215], [10.148, 5.977, 16.561], [6.878, 5.248, 20.711], [9.427, 8.382, 17.883], [0.986, 7.764, 14.531], [7.087, 3.663, 18.647], [2.017, 0.311, 18.5], [4.969, 1.125, 14.282], [0.359, 5.092, 18.114], [7.306, 4.464, 14.572], [3.161, 4.993, 11.914]]}, "run_times": ["melt and quench of 2 cells with the learned potential PET-MAD, 64 runs (170 atoms): 2,594 to 6,460 s each on 4 vCPUs (AMD EPYC, Intel Xeon).", "r²SCAN relaxation, 128 runs (170 atoms): 470 to 13,228 s each on 16 vCPUs (AMD EPYC, Intel Xeon).", "HSE06 single point, 4 runs (170 atoms): 803 to 1,091 s each on 16 vCPUs (AMD EPYC)."]}